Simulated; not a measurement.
{"formula": "NaLi3Ge2", "space_group": "Pnma", "property": "plasma frequency and Fermi velocity", "method": {"name": "r²SCAN", "program": "The DFT code and BoltzTraP2 26.3.1", "known_error": "In our tests on 28 metals, its plasma frequencies missed the measured ones by 13% in the median and were mostly too high, most of all in the magnets Fe and FeSn, at 1.7 and 2.6 times the measured."}, "notes": ["BoltzTraP2 interpolated the bands from 234 irreducible k-points. The sums over the Fermi surface are at 300 K, without spin–orbit coupling. The plasma frequency is Drude's, unscreened. All electrons are taken to have one mean free path λ, which isn't calculated. Correlations that make electrons heavier are left out."], "structure": {"cell": {"a": 12.657, "b": 4.435, "c": 7.746}, "sites": [["Na", "4c", 0.0047, 0.25, 0.173], ["Li", "4c", 0.0644, 0.25, 0.5741], ["Li", "4c", 0.252, 0.25, 0.2276], ["Li", "4c", 0.2813, 0.25, 0.5631], ["Ge", "4c", 0.1652, 0.25, 0.8823], ["Ge", "4c", 0.3529, 0.25, 0.904]], "relaxed_in": "r²SCAN", "starting_structure": "a calculated one from the Materials Cloud three-dimensional crystals database, as copied in the data set Massive Atomic Diversity"}, "values": {"plasma_frequency_eV": 3.54, "rms_fermi_velocity_1e5_m_per_s": 7.31, "resistivity_times_mean_free_path_1e-16_ohm_m2": 29.5, "lowest_plasma_frequency_eV": 1.29, "highest_plasma_frequency_eV": 4.29, "resistivity_times_mean_free_path_along_best_axis_1e-16_ohm_m2": 19.7, "resistivity_times_mean_free_path_along_worst_axis_1e-16_ohm_m2": 203}, "ground_state": {"method": "r²SCAN", "program": "dft", "energy_above_hull_meV_per_atom": 0, "magnetic_order": "none"}, "notes_on_the_results": {"notes": ["The plasma frequency is 4.29 eV along b, 4.18 along c and 1.29 along a, with a root mean square of 3.54. On their own k-mesh, these sums have 0.16 states per eV and atom at the Fermi level.", "The resistivity times λ is 19.7 × 10⁻¹⁶ Ω m² along b, 21.8 along c and 203 along a, with a harmonic mean of 29.5."]}, "run_times": {"this_property": ["r²SCAN single point with band energies, 5 runs (24 atoms, 120 k-points): from 19 s (bands at 42 k-points) to 37 s (bands at 320 k-points) on 16 vCPUs (AMD EPYC), summing to 2.4 min.", "BoltzTraP2, band interpolation and Boltzmann transport, 3 runs (24 atoms, 8 bands): from 4 s (42 irreducible k-points) to 4 s (234 irreducible k-points) on 4 vCPUs (AMD EPYC), summing to 12 s.", "Together these used 38 vCPU-minutes."]}}